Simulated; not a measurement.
{"material": "P6₃/mcm Sc₅Si₃(10-10) on P-62m TaN(10-10)", "family": "joints between two conductors", "design": {"substrate": "TaN", "film": "Sc5Si3", "fit": 1}, "method": "One abrupt interface between two stoichiometric slabs in vacuum, at 0 K, with the film strained to the substrate. Indices are on the axes of each space group's standard setting. Each crystal was relaxed beforehand in r²SCAN+rVV10 in VASP. The learned potential PET-MAD ranked its faces and endings, and with D3 chose the arrangement, and but for magnetic metals and some other magnets set the film's thinning and inner displacements and each slab's far face, which DFT holds as they are. r²SCAN+rVV10 in our DFT code (PAW, 480 eV, dipole correction) relaxed up to 6 Å on each side of the interface, and the same atoms of each slab alone, for up to three pairs of endings. The values are those of the pair with the highest work of separation less the cost of its two cuts, which is the potential's less what the bare slabs gain in DFT.", "check_against_measurements": {"summary": "The works were compared with published values for 30 pairs. The 6 pairs of solid elements, whose values rest on estimated surface energies, were 0.27 J/m² off (root mean square), but the 24 of a metal on a carbide, nitride or boride, mostly measured as liquid drops and then raised by 28% (the median by which the solid metals' calculated surface energies exceed their liquids' measured surface tensions), were 1.3 J/m² too high on average, and their differences hardly beat predicting none (1.15 against 1.26 J/m²). The work functions of 41 faces, nearly all of elements, were 0.31 eV off, and 0.11 eV too low on average. Works between other compounds, and the distance, are unchecked. About a fifth of the library was added after this comparison: most of its magnets, ordered alloys and semimetals, every crystal of over 24 atoms, and those with Pr, Nd or a noble gas.", "properties": {"work of separation": {"bar": "missed, with an error in a change of 1.18 J/m², against a bar of 0.45 and 1.44 for predicting no change", "least_change_taken_as_resolved": "1.45 J/m²"}, "contact potential": {"bar": "missed, with an error in a change of 0.41 eV, against a bar of 0.30 and 0.82 for predicting no change", "least_change_taken_as_resolved": "0.45 eV"}}}, "warnings": ["Nothing tests how far the two crystals would react in time, or whether this interface could be grown. Other faces, endings or oxygen contents can give very different values."], "caution": "Some of these results are doubtful; see the notes after them.", "substrate": {"formula": "TaN", "space_group": "P-62m", "lattice_lengths_A": [5.193, 5.193, 2.905], "face": "(10-10)", "cells_in_the_ending": 1, "outer_planes_before_relaxing": "TaN, TaN at 1.6 Å, TaN at 2.9 Å", "on_the_relaxed_bare_face": "each element's outermost atom lies at a depth of 0.0 Å for Ta and 0.1 Å for N", "bare_work_function_eV": 3.81}, "film": {"formula": "Sc5Si3", "space_group": "P6_3/mcm", "lattice_lengths_A": [7.882, 7.882, 5.826], "face": "(10-10)", "cells_in_the_ending": 1, "outer_planes_before_relaxing": "Sc₂, Sc₂ at 0.6 Å, Si₂ at 1.0 Å, Si₂ at 2.5 Å", "on_the_relaxed_bare_face": "each element's outermost atom lies at a depth of 0.0 Å for Sc and 0.7 Å for Si", "note": "The lattice lengths are the unstrained crystal's, and the bare levels the strained film's.", "bare_work_function_eV": 3.11}, "fit": "2 cells of Sc₅Si₃(10-10) on 6 of TaN(10-10), with [0001] along [0001], in 90.5 Å² and 172 atoms; the film is strained by −0.3% and −1.2% in the plane and +0.5% along its normal", "values": {"work_of_separation_J_per_m2": 3.88, "shortest_distance_across_A": 2.09, "contact_potential_eV": -0.69}, "standard_errors": {}, "definitions": {"work_of_separation_J_per_m2": "The energy to part the interface into two relaxed slabs, with the film still strained.", "shortest_distance_across_A": "The shortest distance between an atom of the substrate and one of the film.", "contact_potential_eV": "The film's work function less the substrate's, on the bare faces that join."}, "search": ["the learned potential PET-MAD, with D3's dispersion, relaxed 72 placings of 9 pairs of endings, and has a work of separation of 4.15 J/m² for this one", "TaN ends, before relaxing and in one cell of its face, in TaN, TaN at 1.6 Å, TaN at 2.9 Å", "Sc₅Si₃ ends, before relaxing and in one cell of its face, in Sc₂, Sc₂ at 0.6 Å, Si₂ at 1.0 Å, Si₂ at 2.5 Å"], "other_endings": ["in the same DFT with TaN ending in TaN, TaN at 1.8 Å, which ranks 0.15 J/m² behind: contact potential −1.60 eV and work of separation 3.69 J/m², with a bare work function of 4.72 eV for TaN and Sc–N nearest across (its joined cell's furthest atom, of Sc, moved 1.38 Å; less sure, for a rearranged joined cell)", "in the same DFT with Sc₅Si₃ ending in Sc₂Si₂, Sc₂ at 1.6 Å, Sc₂ at 2.3 Å, Si₂ at 2.7 Å, which ranks 0.23 J/m² behind: contact potential −0.47 eV and work of separation 3.64 J/m², with a bare work function of 3.34 eV for Sc₅Si₃ and Sc–N nearest across (its joined cell's furthest atom, of Sc, moved 1.73 Å; less sure, for a rearranged joined cell)"], "bonding": "shortest distance across 2.09 Å (Sc–N, the film's atom first); contacts within 1.17 times their covalent radii and 0.7 Å of both atoms' shortest: Sc–N 13.3 per nm² at 2.09–2.28 Å, Si–Ta 2.2 per nm² at 2.63–2.64 Å, Sc–Ta 4.4 per nm² at 3.00–3.28 Å", "structure": {"cell_A": [[5.81, 0.0, 0.0], [0.0, 15.578, 0.0], [0.0, 0.0, 40.32]], "symbols": "Ta N N Ta Ta N Ta N N Ta Ta N Ta N N Ta Ta N Ta N N Ta Ta N Ta N N Ta Ta N Ta N N Ta Ta N Ta N N Ta Ta N Ta N N Ta Ta N Ta N N Ta Ta N Ta N N Ta Ta N Ta N N Ta Ta N Ta N N Ta Ta N Ta N N Ta Ta N Ta N N Ta Ta N Ta N N Ta Ta N Ta N N Ta Ta N Ta N N Ta Ta N Ta N N Ta Ta N Sc Sc Si Si Sc Sc Sc Sc Si Si Si Si Sc Sc Sc Sc Sc Sc Si Si Sc Sc Sc Sc Si Si Si Si Sc Sc Sc Sc Sc Sc Si Si Sc Sc Sc Sc Si Si Si Si Sc Sc Sc Sc Sc Sc Si Si Sc Sc Sc Sc Si Si Si Si Sc Sc Sc Sc", "substrate_atoms": 108, "positions_from_the_learned_potential_A": [[1.45, 0.24, 7.4], [0.0, 1.69, 7.38], [0.0, 4.23, 8.33], [1.46, 2.65, 8.67], [0.0, 15.58, 10.19], [0.0, 2.04, 10.16], [1.45, 2.6, 11.67], [0.0, 4.17, 11.95], [0.0, 1.58, 12.92], [1.45, 5.19, 13.18], [0.0, 2.59, 14.68], [0.0, 4.62, 14.69], [1.45, 15.56, 16.16], [0.0, 1.56, 16.41], [5.8, 4.17, 17.47], [1.46, 2.55, 17.68], [0.04, 15.42, 19.22], [0.06, 1.9, 19.16], [1.45, 5.43, 7.4], [0.0, 6.88, 7.38], [0.0, 9.43, 8.33], [1.46, 7.84, 8.67], [0.0, 5.19, 10.19], [0.0, 7.24, 10.16], [1.45, 7.79, 11.67], [0.0, 9.37, 11.95], [0.0, 6.77, 12.92], [1.45, 10.39, 13.18], [5.81, 7.8, 14.68], [5.81, 9.83, 14.68], [1.45, 5.19, 16.2], [5.81, 6.77, 16.42], [5.8, 9.42, 17.41], [1.45, 7.83, 17.65], [5.77, 5.31, 19.16], [0.01, 7.32, 19.12], [1.45, 10.62, 7.4], [0.0, 12.08, 7.38], [0.0, 14.62, 8.33], [1.46, 13.04, 8.67], [0.0, 10.39, 10.19], [0.0, 12.43, 10.16], [1.45, 12.98, 11.67], [0.0, 14.56, 11.95], [0.0, 11.96, 12.92], [1.45, 15.58, 13.18], [5.81, 12.97, 14.69], [0.0, 14.99, 14.68], [1.45, 10.42, 16.18], [5.8, 11.99, 16.48], [5.81, 14.58, 17.43], [1.45, 12.98, 17.76], [5.8, 10.49, 19.16], [5.78, 12.57, 19.28], [4.36, 0.24, 7.4], [2.91, 1.69, 7.38], [2.91, 4.23, 8.33], [4.36, 2.65, 8.67], [2.91, 15.58, 10.19], [2.91, 2.04, 10.16], [4.36, 2.6, 11.67], [2.9, 4.17, 11.95], [2.9, 1.58, 12.92], [4.36, 5.19, 13.18], [2.9, 2.59, 14.68], [2.9, 4.62, 14.69], [4.36, 15.56, 16.17], [2.91, 1.56, 16.41], [2.9, 4.18, 17.48], [4.37, 2.55, 17.67], [2.92, 15.46, 19.21], [2.91, 1.91, 19.09], [4.36, 5.43, 7.4], [2.91, 6.88, 7.38], [2.91, 9.43, 8.33], [4.36, 7.84, 8.67], [2.91, 5.19, 10.19], [2.91, 7.24, 10.16], [4.36, 7.79, 11.67], [2.9, 9.37, 11.95], [2.9, 6.77, 12.92], [4.36, 10.39, 13.18], [2.9, 7.8, 14.68], [2.9, 9.83, 14.69], [4.36, 5.19, 16.19], [2.9, 6.77, 16.42], [2.91, 9.44, 17.42], [4.35, 7.83, 17.65], [2.85, 5.31, 19.18], [2.9, 7.35, 19.13], [4.36, 10.62, 7.4], [2.91, 12.08, 7.38], [2.91, 14.62, 8.33], [4.36, 13.04, 8.67], [2.91, 10.39, 10.19], [2.91, 12.43, 10.16], [4.36, 12.98, 11.67], [2.9, 14.56, 11.95], [2.9, 11.96, 12.92], [4.36, 15.58, 13.18], [2.9, 12.97, 14.69], [2.91, 14.99, 14.67], [4.36, 10.42, 16.18], [2.9, 11.98, 16.47], [2.9, 14.55, 17.42], [4.34, 12.98, 17.76], [2.92, 10.42, 19.17], [2.86, 12.47, 19.32], [2.53, 6.77, 32.94], [5.43, 11.14, 32.94], [2.53, 11.89, 32.85], [5.44, 6.01, 32.84], [2.53, 9.91, 31.22], [5.44, 7.99, 31.22], [3.98, 12.85, 30.62], [1.08, 12.85, 30.63], [5.44, 10.47, 30.28], [2.53, 7.43, 30.28], [2.54, 11.31, 28.76], [5.44, 6.59, 28.76], [3.99, 8.95, 28.36], [1.08, 8.95, 28.36], [5.44, 11.9, 27.75], [2.53, 6.0, 27.75], [2.53, 10.97, 26.09], [5.44, 6.94, 26.09], [2.53, 8.13, 26.09], [5.44, 9.77, 26.09], [2.58, 5.86, 24.72], [5.5, 11.88, 24.2], [3.96, 9.16, 23.86], [1.04, 8.82, 23.81], [5.08, 6.72, 23.43], [2.43, 11.33, 23.21], [2.8, 7.18, 22.58], [5.47, 10.34, 21.72], [4.0, 4.78, 21.86], [1.07, 5.33, 21.92], [4.42, 7.83, 20.65], [1.47, 8.14, 20.56], [2.53, 14.56, 32.94], [5.43, 3.35, 32.94], [2.53, 4.1, 32.85], [5.44, 13.8, 32.84], [2.53, 2.12, 31.22], [5.44, 0.21, 31.22], [3.98, 5.06, 30.62], [1.08, 5.06, 30.63], [5.44, 2.68, 30.28], [2.53, 15.22, 30.28], [2.54, 3.52, 28.76], [5.44, 14.38, 28.76], [3.99, 1.16, 28.36], [1.08, 1.17, 28.36], [5.44, 4.11, 27.75], [2.53, 13.79, 27.75], [2.53, 3.18, 26.09], [5.44, 14.73, 26.09], [2.53, 0.34, 26.09], [5.44, 1.99, 26.09], [2.6, 13.8, 24.19], [5.47, 4.27, 24.73], [3.96, 1.28, 23.81], [1.07, 0.96, 23.88], [5.38, 14.36, 23.23], [2.21, 3.41, 23.43], [2.56, 15.35, 21.76], [5.73, 2.92, 22.62], [4.26, 12.98, 20.91], [1.34, 12.88, 20.94], [4.38, 2.12, 20.59], [1.57, 2.48, 20.66]], "relaxed_positions_A": [[1.45, 0.24, 7.4], [0.0, 1.69, 7.38], [0.0, 4.23, 8.33], [1.46, 2.65, 8.67], [0.0, 15.58, 10.19], [0.0, 2.04, 10.16], [1.45, 2.6, 11.67], [0.0, 4.17, 11.95], [0.0, 1.58, 12.92], [1.45, 5.19, 13.18], [-0.0, 2.59, 14.68], [0.0, 4.63, 14.68], [1.44, 15.56, 16.19], [-0.01, 1.56, 16.43], [5.79, 4.17, 17.42], [1.45, 2.56, 17.67], [-0.03, 15.47, 19.2], [0.03, 1.96, 19.16], [1.45, 5.43, 7.4], [0.0, 6.88, 7.38], [0.0, 9.43, 8.33], [1.46, 7.84, 8.67], [0.0, 5.19, 10.19], [0.0, 7.24, 10.16], [1.45, 7.79, 11.67], [0.0, 9.37, 11.95], [0.0, 6.77, 12.92], [1.45, 10.39, 13.18], [5.81, 7.8, 14.67], [5.81, 9.84, 14.67], [1.45, 5.18, 16.18], [5.81, 6.76, 16.41], [5.81, 9.4, 17.38], [1.46, 7.81, 17.63], [5.8, 5.29, 19.15], [0.03, 7.32, 19.1], [1.45, 10.62, 7.4], [0.0, 12.08, 7.38], [0.0, 14.62, 8.33], [1.46, 13.04, 8.67], [0.0, 10.39, 10.19], [0.0, 12.43, 10.16], [1.45, 12.98, 11.67], [0.0, 14.56, 11.95], [0.0, 11.96, 12.92], [1.45, 15.58, 13.18], [5.8, 12.98, 14.69], [-0.01, 15.01, 14.68], [1.45, 10.42, 16.17], [5.8, 11.98, 16.46], [5.8, 14.55, 17.43], [1.44, 12.96, 17.76], [5.78, 10.46, 19.16], [5.77, 12.5, 19.24], [4.36, 0.24, 7.4], [2.91, 1.69, 7.38], [2.91, 4.23, 8.33], [4.36, 2.65, 8.67], [2.91, 15.58, 10.19], [2.91, 2.04, 10.16], [4.36, 2.6, 11.67], [2.9, 4.17, 11.95], [2.9, 1.58, 12.92], [4.36, 5.19, 13.18], [2.9, 2.59, 14.68], [2.9, 4.63, 14.68], [4.35, 15.56, 16.19], [2.91, 1.56, 16.43], [2.91, 4.17, 17.43], [4.36, 2.57, 17.68], [2.89, 15.5, 19.2], [2.89, 1.95, 19.11], [4.36, 5.43, 7.4], [2.91, 6.88, 7.38], [2.91, 9.43, 8.33], [4.36, 7.84, 8.67], [2.91, 5.19, 10.19], [2.91, 7.24, 10.16], [4.36, 7.79, 11.67], [2.9, 9.37, 11.95], [2.9, 6.77, 12.92], [4.36, 10.39, 13.18], [2.9, 7.8, 14.67], [2.9, 9.84, 14.67], [4.36, 5.19, 16.18], [2.91, 6.77, 16.41], [2.9, 9.41, 17.37], [4.37, 7.83, 17.63], [2.85, 5.29, 19.15], [2.92, 7.33, 19.11], [4.36, 10.62, 7.4], [2.91, 12.08, 7.38], [2.91, 14.62, 8.33], [4.36, 13.04, 8.67], [2.91, 10.39, 10.19], [2.91, 12.43, 10.16], [4.36, 12.98, 11.67], [2.9, 14.56, 11.95], [2.9, 11.96, 12.92], [4.36, 15.58, 13.18], [2.9, 12.98, 14.69], [2.9, 15.01, 14.68], [4.36, 10.42, 16.17], [2.9, 11.98, 16.46], [2.89, 14.53, 17.42], [4.33, 12.97, 17.75], [2.92, 10.4, 19.13], [2.86, 12.43, 19.29], [2.6, 6.82, 32.95], [5.5, 11.18, 32.96], [2.6, 11.93, 32.86], [5.51, 6.06, 32.86], [2.6, 9.96, 31.23], [5.5, 8.04, 31.23], [4.05, 12.89, 30.64], [1.15, 12.89, 30.64], [5.5, 10.52, 30.3], [2.6, 7.48, 30.29], [2.6, 11.36, 28.77], [5.51, 6.64, 28.77], [4.06, 9.0, 28.37], [1.15, 9.0, 28.38], [5.5, 11.95, 27.76], [2.6, 6.05, 27.76], [2.6, 11.01, 26.1], [5.5, 6.98, 26.1], [2.6, 8.18, 26.1], [5.51, 9.82, 26.1], [2.66, 5.89, 24.73], [5.61, 11.97, 24.22], [4.03, 9.28, 23.79], [1.11, 8.81, 23.87], [5.12, 6.76, 23.44], [2.35, 11.35, 23.11], [2.88, 7.23, 22.57], [5.93, 10.46, 21.79], [4.06, 4.82, 21.85], [1.12, 5.4, 21.94], [4.46, 7.92, 20.6], [1.52, 8.14, 20.54], [2.6, 14.61, 32.95], [5.5, 3.4, 32.96], [2.6, 4.15, 32.86], [5.51, 13.85, 32.86], [2.6, 2.17, 31.23], [5.5, 0.25, 31.23], [4.05, 5.11, 30.64], [1.15, 5.1, 30.64], [5.5, 2.73, 30.3], [2.6, 15.27, 30.29], [2.6, 3.57, 28.77], [5.51, 14.43, 28.77], [4.06, 1.21, 28.37], [1.15, 1.21, 28.38], [5.5, 4.16, 27.76], [2.6, 13.84, 27.76], [2.6, 3.22, 26.1], [5.5, 14.77, 26.1], [2.6, 0.39, 26.1], [5.51, 2.03, 26.1], [2.73, 13.79, 24.23], [5.56, 4.33, 24.73], [4.04, 1.37, 23.89], [1.17, 0.9, 23.73], [5.29, 14.43, 23.07], [2.27, 3.45, 23.43], [3.14, 15.25, 21.8], [5.78, 2.94, 22.63], [4.3, 12.72, 20.9], [1.37, 13.08, 20.89], [4.35, 2.14, 20.62], [1.53, 2.67, 20.57]], "largest_force_eV_per_A": 0.074}, "notes_on_the_results": {"warnings": ["The joined cell has rearranged, moving an atom of Sc in Sc₅Si₃ by 2.2 Å, and another search could end elsewhere.", "In the joined cell, through much of the slab of Sc₅Si₃, some distances between neighbours have changed by about 0.4 Å beyond any strain, so it may no longer have the structure that is named."]}, "run_times": ["structure search with the learned potential PET-MAD and D3 (172 atoms): 260 s on 16 vCPUs (Intel Xeon).", "r²SCAN+rVV10 relaxation of a slab in our DFT code, 7 runs (64 to 172 atoms): 75 to 3,330 s each on 16 vCPUs (AMD EPYC, Intel Xeon).", "r²SCAN+rVV10 single point of a slab in our DFT code, 7 runs (64 to 172 atoms): 48 to 713 s each on 16 vCPUs (Intel Xeon)."]}